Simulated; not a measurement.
{"reaction": "[MoOF₄(H₂O)] + e⁻ ⇌ [MoOF₄(H₂O)]⁻", "what": "Reduction of Mo(VI) with 4 × fluoride, at a net charge of 0, to Mo(V), with no proton", "ligand": {"name": "fluoride", "as_a_neutral_molecule": "HF", "SMILES_without_its_movable_protons,_and_with_its_donors_numbered": "[F-:1]"}, "about": "An equilibrium in water at 25 °C and infinite dilution, of the sort that decides what wet etches, cleans and polishes dissolve and keep in solution. A complex here has one central atom, and is given in its lowest form found, with whatever number of bound waters that has. Ions and ligands are crossed to fill series, so many of these species would really precipitate, polymerise or react further, or form too slowly to be seen, and none of that is considered.", "series": ["Reduction of M(VI) with 4 × fluoride, at a net charge of 0, to M(V), with no proton", "Reduction of Mo(VI) with 4 × L, at a net charge of 0, to Mo(V), with no proton", "Reduction of Mo(VI) with n × fluoride, at a net charge of 0, to Mo(V), with no proton", "Reduction of Mo(VI) with 4 × fluoride, at a net charge of q, to Mo(V), with no proton"], "method": {"solvent": "There are two models of the water, both inside a continuum. The fuller one gives each solute 12 explicit outer waters, beyond any that are bound to its centre. The other has no outer waters. The continuum has no hydrogen bonds, and hydrates small or highly charged ions too weakly, so without outer waters a reaction that neutralises charge is often too favourable by many powers of ten.", "structures": "The learned potential OrbMol-v2, with a cheap continuum and corrections from DFT, searched the number of bound waters, the donors, the protons' places, the shape and the conformation. The lowest forms were then relaxed in B3LYP-D4 by PySCF, in C-PCM water with SMD's radii, with def2-SVP on H to F, def2-TZVP on heavier atoms (less the main groups' f functions), and diffuse functions on N, chalcogens and halogens. They were ranked by their free energy in ωB97M-V, the main method, less 8 kJ/mol for each bound water, which is our estimate of its gain from outer waters. The lowest was given outer waters, as were any close second and any likely form with one or two more bound waters, which may last only among outer ones. The lowest of those was then taken, by that method and the potential's vibrations, or by DFT's own where those were in doubt. It's used in every method. The model with no outer waters uses the form from which that cluster was begun, which needn't be its own lowest. Except under its clusters, a species is described below as it is with no outer waters.", "outer_waters": "The learned potential searched about 250 arrangements of the outer waters on that form, and B3LYP-D4 relaxed the whole of the likeliest cluster in which the solute keeps its protons and ligands. Its vibrations are from one-sided differences of DFT's forces, less the potential's estimate of their anharmonic error. A solute X has the chemical potential of X(H₂O)₁₂, less that of (H₂O)₁₂ at a twelfth of the liquid's concentration. One minimum so stands for the liquid's many arrangements. Bound waters may come off as it relaxes, which leaves more than 12 outer ones, and those further ones are subtracted at water's own chemical potential. The solute's conformation isn't searched again among the waters, so it may keep an inner hydrogen bond that they would really open. A free ligand, or an ion with only water's ligands, usually has the mean of two or three independent searches. Any CCSD(T) value with outer waters is ωB97M-V's, plus what CCSD(T) changes in the reaction without them, in which each proton is for this counted as H₃O⁺ less H₂O. There is none if a species has another form among the waters.", "free_energies": "All methods share the terms for nuclear motion: a rigid rotor with B3LYP-D4's unscaled harmonic vibrations, from differences of its forces, with Grimme's free-rotor entropy for modes under about 100 cm⁻¹. Small imaginary wavenumbers, which waters' nearly free turns often give, count as real. The terms include the spin's multiplicity and the symmetry number, which for a complex and its clusters is that of its donors on the nearest ideal polyhedron, halved if it's chiral and its ligand isn't. A linear complex has the whole molecule's, if that is larger. Other forms, conformers and orbital degeneracy aren't counted. Solutes are at 1 mol/L, and water is the pure liquid.", "stand_ins": "So it searched again, with a closed-shell element standing in for the centre, for the outer waters of [MoOF₄(H₂O)], and for the forms and outer waters of [MoOF₄(H₂O)]⁻. DFT relaxed both results with the real element, and the second was taken if it was clearly lower or a new form.", "energies": "Final energies are single points by PySCF, in the def2-TZVPD basis with density fitting, in SMD's continuum of water at 25 °C, with SMD18's radii for Br and I and at least 2 Å for each metal. Elements past Kr have def2's scalar-relativistic core potentials, and there is no other relativity, no spin–orbit coupling and no counterpoise correction. The second continuum is C-PCM, with 1.2 times the van der Waals radii (1.32 Å for H, and at least 2.4 Å for metals) and no surface tensions. The values in a vacuum are on the same structures. There most ions with two or more negative charges don't bind their last electrons, which only the basis holds in. Open shells are unrestricted. Several fillings of the centre's open shell were tried where its levels lie close.", "water": "With outer waters, a water molecule's chemical potential is the step from (H₂O)₁₂ to (H₂O)₁₃, by the means of about 16 searches of each. Without them, it's that of one molecule in the continuum, at 55.34 mol/L.", "protons": "With outer waters, the proton's chemical potential is calculated, as the step from (H₂O)₁₂ to H⁺(H₂O)₁₂. Without them it isn't calculated: its hydration free energy is −1112.5 kJ/mol, which Tissandier and colleagues derived from measurements (as given by Kelly, Cramer and Truhlar, J. Phys. Chem. B 111, 408).", "electrons": "The electron is at the standard hydrogen electrode, with H₂ gas at 1 bar calculated in the same method.", "properties": "Charges, spins and Wiberg's bond orders are of ωB97M-V's orbitals in SMD, in intrinsic atomic orbitals that are built on the free atoms' Hartree–Fock orbitals. The frontier levels are that calculation's too, where the lowest empty one is often a diffuse state, and the dipole is about the centre of mass.", "tests": "Of 464 species that were searched again with twice the starts, 13 came out over 14 kJ/mol lower with outer waters, which is 2.5 powers of ten in a constant, and 13 as much higher. The largest fall was 25 kJ/mol. Of 925 searches of outer waters on ions that had several, 1 ended over 25 kJ/mol above their middle one, or the lower of two. Such a stray is left out, but wouldn't be noticed in a complex with a ligand, which nearly always has only one. In 189 reactions with no outer waters, ωB97M-V/def2-QZVPPD was 2.9 kJ/mol from the main method on average (4.2% of their free energies' mean size). In 189 reactions with no outer waters, ωB97M-V by Psi4 was 0.9 kJ/mol from the main method on average (1.3% of their free energies' mean size).", "runs": "The runs below include those on rival forms, whose warnings needn't apply to the forms that are used."}, "results": [{"model": "with 12 outer waters", "equation": "[MoOF₄(H₂O)] + e⁻ ⇌ [MoOF₄(H₂O)]⁻", "known_error": "Against 76 potentials that were measured, or follow from measured constants, ωB97M-V's values with 12 outer waters were 0.20 V off on average (34% of their mean size), with a mean error of +0.12. The other methods' average misses were: PBE0-D3(BJ) 0.19, r²SCAN-D4 0.31, CCSD(T) 0.08 (on 12). Between like-charged cases that differ only in the ion or the ligand, the 104 changes were off by 35% of their measured mean size, and 96% of the 83 of 0.2 V or more had the right sign. Within one oxidation state, the 46 changes were off by 14% of their measured mean size, and 100% of the 35 of 0.2 V or more had the right sign. The check of ωB97M-V, whose marks were 0.3 V, 50% and 85%, was passed. For the 5 with this case's charges, the mean error was +0.05, with a standard deviation of 0.33. Too few have this ion or this ligand to give an error for those.", "scatter": "Independent searches of one solute's outer waters scatter by about 6 kJ/mol, which here is a standard deviation of about 0.08 in the value.", "standard potential against the hydrogen electrode, in V": {"ωB97M-V": 1.39, "PBE0-D3(BJ)": 1.2, "r²SCAN-D4": 0.81}, "agreement": "The 3 methods agree in sign, and span 0.58, or 42% of ωB97M-V's value. They share the structures and the model of the water, whose errors aren't in that spread."}, {"model": "with no outer waters", "equation": "[MoOF₄(H₂O)] + e⁻ ⇌ [MoOF₄(H₂O)]⁻", "known_error": "Against 76 potentials that were measured, or follow from measured constants, ωB97M-V's values with no outer waters were 0.47 V off on average (83% of their mean size), with a mean error of +0.43. The other methods' average misses were: PBE0-D3(BJ) 0.36, r²SCAN-D4 0.27, LC-ωPBE-D3(BJ) 0.44, CCSD(T) 0.29 (on 12). Between like-charged cases that differ only in the ion or the ligand, the 104 changes were off by 29% of their measured mean size, and 99% of the 83 of 0.2 V or more had the right sign. Within one oxidation state, the 46 changes were off by 18% of their measured mean size, and 100% of the 35 of 0.2 V or more had the right sign. The check of ωB97M-V, whose marks were 0.3 V, 50% and 85%, was missed. For the 5 with this case's charges, the mean error was +0.32, with a standard deviation of 0.23. Too few have this ion or this ligand to give an error for those.", "standard potential against the hydrogen electrode, in V": {"ωB97M-V": 1.23, "PBE0-D3(BJ)": 0.92, "r²SCAN-D4": 0.52, "LC-ωPBE-D3(BJ)": 1.12}, "agreement": "The 4 methods agree in sign, and span 0.71, or 58% of ωB97M-V's value. They share the structures and the model of the water, whose errors aren't in that spread.", "in_another_continuum": {"ωB97M-V in C-PCM": 1.29}}], "free_energy's_parts_kJ_per_mol, with H₂ as the reductant": {"ωB97M-V energy in a vacuum": 1234.3, "ωB97M-V SMD solvation": -216.9, "the protons' cited hydration": -1112.5, "B3LYP-D4 nuclear motion, with spin and symmetry": -23.6, "total with no outer waters": -118.8, "ωB97M-V change to the model with outer waters": -15.4, "total with 12 outer waters": -134.1}, "species": [{"species": "[MoOF₄(H₂O)]", "spin": "singlet", "coordination_number": 6, "shape": "distorted octahedral", "opposite_each_other": ["F and F", "F and F", "H₂O and O"], "bonds_to_the_centre": [{"donor": "F", "B3LYP-D4_lengths_Å": [1.868, 1.868, 1.87, 1.871], "ωB97M-V_bond_orders": [0.71, 0.7, 0.7, 0.7]}, {"donor": "O", "B3LYP-D4_lengths_Å": [1.657], "ωB97M-V_bond_orders": [2.0]}, {"donor": "H₂O", "B3LYP-D4_lengths_Å": [2.331], "ωB97M-V_bond_orders": [0.18]}], "ωB97M-V_charges_e": {"Mo": 2.18, "F, on average": -0.48, "H₂O": 0.13, "O": -0.39}, "most_positive_proton": {"on": "O", "ωB97M-V_charge_e": 0.442, "B3LYP-D4_bond_length_Å": 0.972}, "ωB97M-V_levels_eV": {"highest filled": -12.691, "lowest empty": -2.172}, "ωB97M-V_dipole_D": 4.85, "ωB97M-V_SMD_solvation_energy_kJ_per_mol": -49.1, "B3LYP-D4_zero_point_energy_kJ_per_mol": 95.6, "symmetry_number": 4, "searched": {"relaxations by the learned potential": 352, "constitutions ranked by DFT": 12, "forms that DFT began to relax": 7}, "B3LYP-D4_harmonic_wavenumbers_cm⁻¹": "28i 136 150 168 204 220 240 283 286 289 294 383 568 606 628 640 657 1051 1588 3742 3815", "B3LYP-D4_atoms_Å": "Mo 0.000 0.000 0.000; F -1.198 1.432 -0.025; F -0.445 -0.329 -1.786; F 1.591 -0.933 -0.296; F 0.779 0.749 1.528; O 1.288 1.648 -1.029; O -0.919 -1.169 0.732; H 2.245 1.508 -1.118; H 1.179 2.571 -0.744", "its_clusters_with_outer_waters": [{"hydrogen_bonds_given_to_the_outer_waters": 2, "hydrogen_bonds_taken_from_them": 3, "ωB97M-V_charge_on_them_e": 0.14, "B3LYP-D4_bonds_to_the_centre_Å": {"F": [1.867, 1.869, 1.88, 1.888], "O": [1.665], "H₂O": [2.218]}, "ωB97M-V_chemical_potential_less_that_with_no_outer_waters_kJ_per_mol": 15.7}], "the_first_cluster's_B3LYP-D4_atoms_Å": "Mo 0.000 0.000 0.000; F -1.268 0.644 -1.213; F 0.184 -1.530 -1.077; F 1.646 -0.414 0.779; F 0.110 1.730 0.748; O 1.340 0.897 -1.524; O -1.015 -0.643 1.152; H 2.324 0.937 -1.328; H 1.074 1.802 -1.915; O 4.018 -0.239 3.062; H 4.182 -1.077 2.554; H 4.635 -0.268 3.809; O 1.639 -2.784 -4.512; H 2.277 -3.068 -5.184; H 1.747 -1.805 -4.451; O 4.452 1.801 1.371; H 4.330 1.061 2.030; H 5.325 2.179 1.549; O 1.972 -0.063 -4.124; H 1.684 0.135 -3.205; H 2.938 0.035 -4.097; O 4.496 -1.862 -1.041; H 3.715 -2.341 -1.409; H 4.288 -0.904 -1.119; O 1.008 2.344 -5.184; H 1.387 1.473 -4.923; H 1.703 2.776 -5.704; O 4.374 -2.494 1.591; H 4.452 -2.264 0.625; H 5.184 -2.981 1.802; O 3.939 0.884 -1.109; H 4.431 1.409 -1.759; H 4.192 1.245 -0.218; O 0.677 3.165 -2.562; H 0.820 3.012 -3.525; H 1.392 3.778 -2.260; O 2.354 3.559 1.035; H 3.101 2.938 1.205; H 1.572 2.987 0.953; O 2.325 -3.324 -1.897; H 2.118 -3.196 -2.855; H 1.582 -2.894 -1.442; O 2.634 4.714 -1.425; H 2.590 4.301 -0.523; H 3.513 4.488 -1.763"}, {"species": "[MoOF₄(H₂O)]⁻", "spin": "doublet", "spins_tried": ["doublet"], "ωB97M-V_⟨S²⟩": 0.756, "coordination_number": 6, "shape": "distorted octahedral", "opposite_each_other": ["F and F", "F and F", "H₂O and O"], "bonds_to_the_centre": [{"donor": "F", "B3LYP-D4_lengths_Å": [1.949, 1.949, 1.952, 1.955], "ωB97M-V_bond_orders": [0.55, 0.55, 0.55, 0.54]}, {"donor": "O", "B3LYP-D4_lengths_Å": [1.675], "ωB97M-V_bond_orders": [1.93]}, {"donor": "H₂O", "B3LYP-D4_lengths_Å": [2.432], "ωB97M-V_bond_orders": [0.15]}], "ωB97M-V_charges_e": {"Mo": 1.94, "F, on average": -0.62, "H₂O": 0.1, "O": -0.56}, "ωB97M-V_spin_on_the_centre": 0.93, "most_positive_proton": {"on": "O", "ωB97M-V_charge_e": 0.428, "B3LYP-D4_bond_length_Å": 0.971}, "ωB97M-V_levels_eV": {"highest filled": -8.542, "lowest empty": 0.509}, "ωB97M-V_dipole_D": 5.07, "ωB97M-V_SMD_solvation_energy_kJ_per_mol": -265.9, "B3LYP-D4_zero_point_energy_kJ_per_mol": 91.5, "symmetry_number": 4, "searched": {"relaxations by the learned potential": 528, "constitutions ranked by DFT": 13, "forms that DFT began to relax": 16}, "other_forms": [{"form": "[MoOF₄]⁻", "spin": "doublet", "shape": "square pyramidal", "donors": {"F": 4, "O": 1}, "free_energy_above_it_with_no_outer_waters_kJ_per_mol": {"ωB97M-V": 5.0, "PBE0-D3(BJ)": -1.9, "r²SCAN-D4": 4.8, "LC-ωPBE-D3(BJ)": 0.7}}], "B3LYP-D4_harmonic_wavenumbers_cm⁻¹": "41 121 138 141 190 198 218 223 243 264 273 412 496 526 534 550 563 1006 1578 3757 3831", "B3LYP-D4_atoms_Å": "Mo 0.000 0.000 0.000; F -1.770 -0.365 -0.744; F -0.881 1.104 1.343; F 1.633 1.002 0.374; F 0.730 -0.346 -1.774; O -0.431 2.076 -1.192; O 0.298 -1.431 0.818; H -1.256 2.526 -0.945; H -0.475 1.978 -2.157", "its_clusters_with_outer_waters": [{"hydrogen_bonds_given_to_the_outer_waters": 2, "hydrogen_bonds_taken_from_them": 6, "ωB97M-V_charge_on_them_e": -0.09, "B3LYP-D4_bonds_to_the_centre_Å": {"F": [1.955, 1.957, 1.957, 2.007], "O": [1.672], "H₂O": [2.266]}, "ωB97M-V_chemical_potential_less_that_with_no_outer_waters_kJ_per_mol": -6.7}], "the_first_cluster's_B3LYP-D4_atoms_Å": "Mo 0.000 0.000 0.000; F -1.954 -0.018 0.092; F 0.017 0.827 1.829; F 1.818 0.660 -0.288; F -0.122 -0.276 -1.934; O -0.478 2.139 -0.576; O 0.329 -1.559 0.507; H -1.276 2.596 -0.189; H 0.192 2.845 -0.762; O -2.573 3.356 0.569; H -2.510 2.921 1.451; H -3.433 3.030 0.194; O -4.914 2.257 -0.297; H -4.571 1.629 -0.977; H -4.971 1.714 0.523; O -4.740 0.759 2.053; H -3.893 1.101 2.419; H -5.401 0.935 2.739; O -2.299 1.843 2.862; H -1.464 1.399 2.605; H -2.143 2.216 3.743; O 1.238 4.209 -0.980; H 1.233 4.682 -1.826; H 0.928 4.858 -0.289; O -3.745 0.377 -1.967; H -3.126 0.747 -2.636; H -3.148 0.116 -1.238; O 3.150 2.900 0.564; H 2.827 2.004 0.340; H 2.660 3.463 -0.074; O 0.483 5.672 1.143; H -0.491 5.826 1.132; H 0.626 4.889 1.726; O 1.211 3.362 2.517; H 1.977 3.216 1.913; H 0.635 2.601 2.327; O -2.269 6.015 1.030; H -2.520 6.509 0.235; H -2.466 5.066 0.817; O 2.317 0.149 3.289; H 1.506 0.383 2.799; H 2.681 1.005 3.559; O -1.664 1.248 -3.637; H -1.034 0.759 -3.068; H -1.476 2.182 -3.459"}], "run_times": ["a search by a learned potential (OrbMol-v2, with a cheap continuum), with single points by B3LYP-D4 in C-PCM water in PySCF, 3 runs (3 to 12 atoms): 18 to 113 s each on 8 vCPUs (AMD EPYC).", "relaxation of the likeliest forms by B3LYP-D4 in C-PCM water, in PySCF, 3 runs (9 to 12 atoms): 139 to 284 s each on 8 vCPUs (AMD EPYC, Intel Xeon).", "a search by a learned potential (OrbMol-v2, with a cheap continuum), with single points and forces by B3LYP-D4 in C-PCM water in PySCF, 2 runs (9 to 15 atoms): 69 to 188 s each on 8 vCPUs (AMD EPYC).", "relaxation of the likeliest forms by B3LYP-D4 in C-PCM water, in PySCF (3 atoms): 17 s on 4 vCPUs (AMD EPYC).", "vibrations by B3LYP-D4 in C-PCM water, in PySCF, 5 runs (2 to 9 atoms): 5 to 208 s each on 4 vCPUs (AMD EPYC).", "def2-TZVPD single points in PySCF, in four functionals in SMD water, and in ωB97M-V also in C-PCM and a vacuum, 7 runs (2 to 9 atoms): 5 to 236 s each on 4 vCPUs (AMD EPYC, Intel Xeon).", "a search for forms with more bound waters by a learned potential (OrbMol-v2, with a cheap continuum), with single points by B3LYP-D4 in C-PCM water in PySCF (12 atoms): 27 s on 8 vCPUs (AMD EPYC).", "a search of outer waters by a learned potential (OrbMol-v2, with a cheap continuum), 2 runs (45 atoms): 866 to 917 s each on 32 vCPUs (AMD EPYC).", "relaxation with outer waters by B3LYP-D4 in C-PCM water, in PySCF, 4 runs (45 atoms): 575 to 1,939 s each on 16 vCPUs (AMD EPYC).", "a search of outer waters by a learned potential (OrbMol-v2, with a cheap continuum), with a closed-shell stand-in for the centre, 2 runs (45 atoms): 971 to 1,202 s each on 32 vCPUs (AMD EPYC).", "vibrations with outer waters by B3LYP-D4 in C-PCM water, in PySCF, 4 runs (45 atoms): 1,170 to 1,732 s each on 32 vCPUs (AMD EPYC, Intel Xeon).", "def2-TZVPD single points in PySCF, in three functionals in SMD water, 2 runs (45 atoms): 956 to 980 s each on 16 vCPUs (AMD EPYC, Intel Xeon).", "a search by a learned potential (OrbMol-v2, with a cheap continuum and a closed-shell stand-in for the centre), with single points and forces by B3LYP-D4 in C-PCM water in PySCF (12 atoms): 123 s on 8 vCPUs (AMD EPYC).", "relaxation by B3LYP-D4 in C-PCM water, in PySCF (2 atoms): 17 s on 4 vCPUs (AMD EPYC)."]}